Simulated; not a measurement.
{"formula": "W2TeSe3", "space_group": "P-6m2", "property": "band gap under pressure", "method": {"name": "r²SCAN+rVV10, from cells of slightly less and more volume with the shape and atoms relaxed, at 0 K", "program": "dft", "known_error": "In our tests of r²SCAN on nine mostly stiff crystals without moments, the gap's dE/d ln V was on average 1.0 eV from the measured one and its dE/dP 7 meV per GPa, though a soft crystal's error per GPa can be many times that."}, "notes": ["Its molecules, chains or layers are only weakly bound to one another, so the modulus, and any slope per GPa, is rough.", "The slopes leave out spin–orbit coupling, which can change them.", "The remaining notes are on the crystal's structure and ground state.", "Without spin–orbit coupling, a narrow gap in r²SCAN+rVV10 of a compound of Sb, Te, Hg or Tl can be too wide as well as too narrow.", "With spin–orbit coupling a gap in r²SCAN+rVV10 is usually too narrow, so it needn't be nearer the real one than the gap without."], "values": {"gap_slope_with_pressure_meV_per_GPa": null, "gap_slope_with_log_volume_eV": null, "least_direct_gap_slope_with_log_volume_eV": -1.93, "hydrostatic_bulk_modulus_GPa": 38.3}, "structure": {"cell": {"a": 3.355, "c": 26.867}, "sites": [["W", "1a", 0, 0, 0], ["W", "1b", 0, 0, 0.5], ["W", "2h", "1/3", "2/3", 0.2429], ["Te", "2h", "1/3", "2/3", 0.4302], ["Se", "2g", 0, 0, 0.1816], ["Se", "2g", 0, 0, 0.3042], ["Se", "2h", "1/3", "2/3", 0.0613]], "relaxed_in": "r²SCAN+rVV10", "starting_structure": "a calculated one from the Alexandria database"}, "ground_state": {"method": "r²SCAN+rVV10", "program": "dft", "energy_above_hull_meV_per_atom": 33, "band_gap_eV": 0.88, "band_gap_with_spin_orbit_eV": 0.64, "magnetic_order": "none"}, "notes_on_the_results": {"notes": ["With 2% less and more volume (steps of 0.02 in ln V), and the shape and atoms relaxed, the pressure changes by +0.86 and −0.67 GPa, which is a bulk modulus of 38.3 GPa. Each 1% of volume changes a by 0.13% and c by 0.74%.", "The r²SCAN+rVV10 gap changes by +27 meV when squeezed and by −38 meV when stretched. Those make no single slope, as the bottom of the conduction bands moves to another k-point when squeezed. The squeezed side alone gives a dE/d ln V of −1.33 eV and the stretched side −1.91, and neither counts as a result.", "The least direct gap changes by +39 meV when squeezed and by −38 meV when stretched, so its dE/d ln V is −1.93 eV and its dE/dP is 50.4 meV per GPa."]}, "run_times": {"this_property": ["r²SCAN+rVV10 relaxation in a fixed cell, 5 runs (12 atoms, 242 k-points): from 7 s (1 step) to 20 s (3 steps) on 16 vCPUs, summing to 78 s.", "r²SCAN+rVV10 single point with band energies, 2 runs (12 atoms, 162 k-points, bands at 33 k-points): 11 to 13 s each on 16 vCPUs.", "r²SCAN+rVV10 single point with band energies (12 atoms, 49 k-points, bands at 33 k-points): 24 s on 4 vCPUs (AMD EPYC).", "Together these used 29 vCPU-minutes."]}}